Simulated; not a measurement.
{"step": "Mo(C6H6)* → Mo(cyclo[CCHCHCHCHCH])* + H*", "abbreviations": {"C6H6": "benzene, C6H6"}, "face": "β-Mo₂N(001)", "about": "Part of a network of reactions for the thermal atomic layer deposition of Mo2N on itself. The slab was cut from the crystal at rev-vdW-DF2's lattice (a = 4.244, c = 7.987 Å), and is 10.3 Å thick, with its lowest 67% of atoms held and Mo and N outermost. In rev-vdW-DF2 it had the lowest surface energy of 12 endings with the film's own formula, of 8 low-index faces that aren't polar, each in its smallest cell. In rev-vdW-DF2's tests of this slab with Cl, CO and an adatom, a finer k-mesh than the energies' moved an energy of adsorption by up to 0.03 eV (1.3%), a wider cell (where the site was the same) by 0.01 eV (0.4%), and more held layers by 0.01 eV (0.6%), where the percentages are of those energies' mean size. In rev-vdW-DF2 3.5% of the bulk crystal's phonon modes are imaginary, down to 125i cm⁻¹, so it may distort, though this slab didn't. By that functional's static energies this ending would take up more N wherever the film is stable, so a lone fragment here binds to a face that would probably be partly covered. Vibrations are taken on a rigid slab, so by the reduced mass the stretch of a bond to one of its N, other than H's, can be a quarter or more too low. The film is taken to be this form of the crystal, though it may grow in another, or be amorphous.", "method": "Plane-wave PAW DFT in our DFT code. rev-vdW-DF2 made the structures and vibrations, from starts that learned potentials proposed, and r²SCAN+rVV10, optB88-vdW and RPBE are single points on those structures. optB88-vdW is close kin to rev-vdW-DF2, so their agreement shows little, and RPBE has no dispersion, so it binds large fragments too weakly. A star marks what is adsorbed. Each fragment is alone in its cell on a clean face, where a film that grows is crowded and rough. Energies are electronic, with no zero-point energy unless they say so. The slab is Mo72N36, with its lowest 72 atoms held, in a cell of 1.08 nm² by 27.5 Å, with a dipole correction. Its k-mesh is 2×2 shifted for structures and 3×3 shifted for energies, which are extrapolated from a Gaussian smearing of 0.2 eV. Each energy had a search for lower electronic states. rev-vdW-DF2's also tested for a magnet, and the other methods have spin only where it found one. Wavenumbers are with the slab held still, so by the reduced mass the stretch of a bond to one of its atoms is too low, by up to about half where that atom is much the lighter. Reactants and products are each at their lowest found, and apart, from runs that aren't among those timed here. Atoms count as bonded within 1.22 times the sum of their covalent radii plus 0.1 Å, and hollows of different stacking aren't told apart.", "search": "The learned potential PET-MAD began 18 scans and 40 guesses with the bonds half made, and refined the lowest, which it also tried at 24 other places. Another learned potential climbed from 32 copies of the lowest tops. DFT tried 2 of the lowest paths, and a lower one may exist. Moves between sites and conformers are taken to be faster than the step. One calculator jumped between all these structures, which is the likely cause of any warning on its trajectory's energy.", "known_errors": ["Against 15 barriers of small molecules on Ru, Rh, Ir and NiAl, derived from measurements (three are those of functionals that match molecular beams, one of them RPBE), the mean absolute error was 0.41 eV (46% of the mean size) in rev-vdW-DF2, 0.50 (55%) in r²SCAN+rVV10, 0.35 (39%) in optB88-vdW and 0.16 (18%) in RPBE. On average rev-vdW-DF2 put the 7 from the gas 0.56 eV (77%) too low, the 5 splittings on the surface 0.29 eV (31%) too low and the 3 recombinations 0.28 eV (22%) too high. In rev-vdW-DF2, 29 differences between them of over 0.2 eV (0.87 on average) were 58% off, and 86% had the right sign. So rev-vdW-DF2 missed our pass mark (0.2 eV and 25%, with differences under 50% off and 85% right in sign). RPBE met it. Trends between faces are barely tested. No measured case had a halogen, a precursor or a large ligand, or was on Mo or a silicide.", "In all 26 whole reactions that were checked against tabulated enthalpies (of metal halides, carbonyls and RuO₄), all four methods put the way from the gaseous precursor to the film too far uphill, by a mean 1.6 to 1.9 eV a molecule (47% to 57% of the mean size). Their spread doesn't show this error, and how it's shared among the steps is unknown.", "A random 162 steps were searched again on PET-MAD alone, about three times as hard and from another seed. In rev-vdW-DF2 its top was over 0.1 eV lower (about 14% of a typical barrier) in 24, and that much higher in 11. Only 10 of the lower ones were converged saddles that lead to the products, and those were at most 0.5 eV lower.", "As a test of the program alone, VASP made r²SCAN+rVV10 single points on the same structures for 1099 steps of smaller fragments without spin. Its barriers differed from our DFT code's by a mean 0.004 eV (0.6% of their mean size), and by at most 0.03."], "outcome": "The top is a saddle that was converged on DFT's forces, with a negative curvature along its mode. DFT relaxations from its two sides gave the structures before and after it. Those could stop at 0.05 eV/Å, so either may be a shelf and no true minimum.", "top_above_the_reactants_eV": {"rev-vdW-DF2": 0.73, "r²SCAN+rVV10": 0.78, "optB88-vdW": 0.82, "RPBE": 0.98, "range": "0.25 eV, 30% of their mean size (0.09 eV without RPBE)"}, "reaction_energy_eV": {"rev-vdW-DF2": 0.04, "r²SCAN+rVV10": 0.06, "optB88-vdW": 0.15, "RPBE": 0.32, "range": "0.28 eV, 196% of their mean size (0.11 eV without RPBE)", "signs": "agree"}, "rates": {"about": "By transition-state theory, at kT/h over the highest in free energy of the top and the two sides, with no tunnelling, diffusion or count of equivalent paths. Where two fragments meet, a constant is per site, and is to be multiplied by both coverages. The adsorbate's atoms vibrate harmonically on a rigid slab, with imaginary modes and those under 50 cm⁻¹ raised to that, which understates the entropy of what is loosely bound.", "°C": [200, 300, 400], "forward": {"rev-vdW-DF2_zero_point_change_to_the_top_eV": -0.15, "rev-vdW-DF2_prefactor_over_the_top_at_300_°C_per_s": "7.7e+11", "log10_rate_constant_per_s": {"rev-vdW-DF2": [5.7, 6.8, 7.6], "r²SCAN+rVV10": [5.1, 6.3, 7.2], "optB88-vdW": [4.7, 6.0, 6.9], "RPBE": [3.1, 4.6, 5.8], "range": [2.6, 2.2, 1.8], "range_without_RPBE": [1.0, 0.8, 0.7]}}, "backward": {"rev-vdW-DF2_zero_point_change_to_the_top_eV": 0.01, "rev-vdW-DF2_prefactor_over_the_top_at_300_°C_per_s": "9.0e+12", "log10_rate_constant_per_s": {"rev-vdW-DF2": [5.6, 6.9, 7.8], "r²SCAN+rVV10": [5.2, 6.6, 7.5], "optB88-vdW": [5.7, 7.0, 7.9], "RPBE": [5.8, 7.1, 8.0], "range": [0.6, 0.5, 0.5], "range_without_RPBE": [0.5, 0.4, 0.4]}}}, "in_rev-vdW-DF2": {"apart": {"Mo(C6H6)*": "Mo to 4 Mo", "Mo(cyclo[CCHCHCHCHCH])*": "Mo to 4 Mo; C to 1 Mo", "H*": "H to 4 Mo"}, "along_the_path": {"before": {"eV_against_the_top_on_the_structures_mesh": -0.73, "parting_C2–H3_Å": 1.1, "bonded": "Mo to 4 Mo"}, "top": {"eV_against_the_top_on_the_structures_mesh": 0.0, "parting_C2–H3_Å": 1.63, "bonded": "Mo to 4 Mo; C to 1 Mo; H to 1 Mo"}, "after": {"eV_against_the_top_on_the_structures_mesh": -0.68, "parting_C2–H3_Å": 3.11, "bonded": "Mo to 4 Mo; C to 1 Mo; H to 4 Mo"}}, "at_the_top": {"bonds_to_the_slab_Å": {"Mo1–Mo(s)": [2.49, 2.7, 2.7, 2.91], "C2–Mo(s)": [2.19], "H3–Mo(s)": [1.83]}, "own_bonds_Å": {"Mo1–C2": 2.18, "Mo1–C4": 2.32, "C2–C4": 1.44, "Mo1–C6": 2.39, "C4–C6": 1.42, "Mo1–C8": 2.37, "C6–C8": 1.42, "Mo1–C10": 2.38, "C8–C10": 1.42, "Mo1–C12": 2.31, "C2–C12": 1.44, "C10–C12": 1.42}, "bader_charge_e": -0.29, "bader_charges_e": {"Mo1": 0.52, "C2": -0.34, "C4": -0.11, "C6": -0.1, "C8": -0.12, "C10": -0.11, "C12": -0.12}, "work_function_eV": {"clean": 4.15, "with_it": 3.77}, "d_band_centre_of_the_bonded_atoms_when_clean_eV": -0.3, "largest_move_of_a_slab_atom_Å": 0.2, "wavenumbers_cm-1": "1028i 84 98 104 137 164 212 290 306 329 418 487 569 586 593 624 753 806 838 859 897 940 973 988 1025 1125 1128 1238 1327 1374 1374 1449 1453 1501 3088 3091 3098 3103 3115", "structure_Å": "Mo1 0.00 0.00 1.43; C2 -1.56 -1.41 2.01; H3 -2.72 -2.27 1.28; C4 -0.36 -1.98 2.58; H5 -0.05 -2.99 2.30; C6 0.46 -1.20 3.43; H7 1.43 -1.60 3.74; C8 0.09 0.11 3.79; H9 0.77 0.74 4.37; C10 -1.18 0.61 3.40; H11 -1.48 1.62 3.68; C12 -2.02 -0.14 2.54; H13 -2.98 0.26 2.23; Mo(s) -1.75 -1.70 -0.16; Mo(s) 1.32 1.31 -0.23; Mo(s) -1.65 1.34 -0.25; Mo(s) 1.30 -1.69 -0.24"}}, "run_times": ["a search for a fragment's poses with the learned potential PET-MAD (121 atoms): 1,018 s on 16 vCPUs (AMD EPYC).", "a search for a step's saddles with the learned potential PET-MAD (121 atoms): 1,155 s on 16 vCPUs (AMD EPYC).", "rev-vdW-DF2 search for a saddle and its ends in our DFT code, with the learned potential PET-MAD choosing the steps (121 atoms): 1,467 s on 16 vCPUs (Intel Xeon).", "rev-vdW-DF2 relaxation of a slab in our DFT code (108 atoms): 56 s on 16 vCPUs (AMD EPYC).", "rev-vdW-DF2 single point on a slab in our DFT code, with a search for lower electronic states, 3 runs (108 to 121 atoms): 31 to 1,487 s each on 16 vCPUs (AMD EPYC, Intel Xeon).", "r²SCAN+rVV10 single point on a slab in our DFT code, with a search for lower electronic states, 2 runs (108 to 121 atoms): 227 to 246 s each on 16 vCPUs (AMD EPYC).", "optB88-vdW single point on a slab in our DFT code, with a search for lower electronic states, 2 runs (108 to 121 atoms): 95 to 130 s each on 16 vCPUs (Intel Xeon).", "RPBE single point on a slab in our DFT code, with a search for lower electronic states, 2 runs (108 to 121 atoms): 64 to 122 s each on 16 vCPUs (AMD EPYC, Intel Xeon).", "searches for saddles and their ends with a learned potential, and not DFT (121 atoms): 20 s on one shared H100.", "rev-vdW-DF2 force constants of an adsorbate by finite differences in our DFT code, 3 runs (121 atoms): 438 to 754 s each on 16 vCPUs (AMD EPYC)."]}